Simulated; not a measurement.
{"formula": "AlW3O8", "space_group": "P-1", "property": "effective masses", "method": {"name": "r²SCAN+U without spin–orbit coupling or phonons, as the bare bands' conductivity masses, averaged over each edge's carriers at 300 K", "program": "The DFT code and BoltzTraP2 26.3.1"}, "notes": ["A carrier's mass is the harmonic mean over directions.", "The distance to the next band is the least at one k-point, among the states within 0.1 eV of the edge.", "Spin–orbit coupling on its heavy atoms can change the masses markedly.", "The moments are held in their order, which a real crystal may have lost at 300 K. Another order, even of nearly the same energy, can halve or double a heavy mass.", "These masses can depend strongly on the U, and with the same U two codes differed by a quarter in one of our tests. Real carriers in such a crystal may hop as small polarons, which are left out.", "The remaining notes are on the crystal's structure and ground state.", "The gap in r²SCAN+U may be too narrow, but a U on Mo or W can also open a gap in a crystal that is really a metal.", "The magnetic orders were compared without spin–orbit coupling, which is strong on W, and can change which is lowest.", "r²SCAN+U can choose the wrong magnetic order, or give one to a crystal that really has none."], "caution": "Some of these results are doubtful; see the notes after them.", "structure": {"cell": {"a": 5.045, "b": 5.528, "c": 9.22, "alpha": 91.32, "beta": 88.79, "gamma": 94.09}, "sites": [["Al", "2i", 0.2584, 0.1575, 0.2521], ["W", "2i", 0.2199, 0.6427, 0.0018], ["W", "2i", 0.2342, 0.6356, 0.4982], ["W", "2i", 0.2681, 0.1343, 0.7516], ["O", "2i", 0.0703, 0.8752, 0.6392], ["O", "2i", 0.0863, 0.8877, 0.135], ["O", "2i", 0.0987, 0.3632, 0.6293], ["O", "2i", 0.1072, 0.3688, 0.1297], ["O", "2i", 0.4091, 0.3628, 0.8894], ["O", "2i", 0.4122, 0.3816, 0.3859], ["O", "2i", 0.4022, 0.8929, 0.3612], ["O", "2i", 0.42, 0.8616, 0.8545]], "relaxed_in": "r²SCAN+U (U = 3 eV on W)", "starting_structure": "a calculated one from the Alexandria database"}, "values": {"electron_mass_mₑ": 1.9, "electron_masses_by_direction_mₑ": {"along b": 0.66, "at 18° from a": 17, "at 17° from the normal to the ab plane": 27}, "electron_density_of_states_mass_mₑ": 3.6, "effective_density_of_conduction_states_at_300_K_per_cm3": 1.7e+20, "distance_to_the_next_conduction_band_of_its_spin_eV": 0.2, "hole_mass_mₑ": 7.3, "hole_masses_by_direction_mₑ": {"at 14° from [011]": 4.6, "at 25° from [1−10]": 8.5, "at 14° from [110]": 13}, "hole_density_of_states_mass_mₑ": 9.5, "effective_density_of_valence_states_at_300_K_per_cm3": 7.4e+20, "distance_to_the_next_valence_band_of_its_spin_eV": 0.03}, "ground_state": {"method": "r²SCAN+U", "program": "dft", "energy_above_hull_meV_per_atom": 55, "magnetic_order": "antiferromagnetic"}, "notes_on_the_results": {"notes": ["The magnetic cell is twice as large as the crystal's primitive cell. That folds the bands, so the next band can be the same one, brought from another wavevector.", "The remaining notes are on the crystal's structure and ground state.", "A U works against bonds between atoms of Mo or W, and favours moments in their place: in our tests with r²SCAN, it removed the pairs of MoO₂'s measured structure, and took the real La₂Mo₂O₇ from 9 to 67 meV per atom above the hull. This crystal has such bonds, so its energy above the hull is probably too high. Here such atoms have moments and lie near enough to bond, so those moments, the structure and any gap may be false."], "on_the_method": {"known_error": "We have no test on magnets or on bands as narrow as its holes', whose masses depend strongly on the functional and the U, and whose real carriers often hop as small polarons."}}, "run_times": {"this_property": ["r²SCAN+U single point with band energies, 6 runs (48 atoms, 80 k-points, spin-polarised): from 51 s (bands at 1 k-point) to 4.6 min (bands at 320 k-points) on 16 vCPUs (AMD EPYC), summing to 17 min.", "BoltzTraP2, band interpolation and Boltzmann transport (48 atoms, 14 bands, 585 irreducible k-points): 6 s on 4 vCPUs (AMD EPYC).", "Together these used 4.4 vCPU-hours."]}}